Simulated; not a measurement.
{"formula": "CuRhO2", "space_group": "R-3m", "property": "point defect", "of": {"defect": "Co on Rh's site"}, "method": {"name": "r²SCAN supercell at one k-point, searched from several starting structures in PBEsol, corrected for its size, and set against HSE06's band edges", "program": "VASP 6.6.1, with our DFT code for the band edges and the permittivity, and pydefect 0.10.1 for the correction", "known_error": "Twenty-nine levels of Ti to Cu, nearly all in tetrahedral semiconductors, were 0.2 eV from measured ones on average, but both in gaps of over 3.5 eV were 0.8 too high; formation energies were 0.5 eV off for Schottky and Frenkel pairs, nearly all in halides, and a like calculation of neutral oxygen vacancies was 0.8 eV off."}, "notes": ["Charges from +2 to −2 were calculated, in a supercell of 72 atoms whose images lie 9.6 Å apart. There, at one mean-value k-point, away from Γ, VASP relaxed 22 defect structures with PBEsol, and then, with r²SCAN, the best at each charge that the defect held. A relaxation stops, often at its first step in the second functional, once it is predicted to gain under 4 meV more in the first or 8 meV in the second, and that gain is counted. One that runs out of steps may have up to 50 meV left. The size correction (after Kumagai and Oba) uses a static permittivity of 9.2 to 12.3 by axis.", "Where Co has a partly filled d or f shell, its levels are less sure, since r²SCAN misplaces such a shell.", "An electron that might trap itself beside it wasn't sought. Only the nearest neighbours are listed, so longer bonds may be left out.", "The remaining notes are on the crystal's structure and ground state.", "r²SCAN puts Cu's and Ag's filled d levels too high, so such a compound's gap is typically 0.8 to 1.5 eV too narrow, and can close."], "values": {"host_band_gap_eV": 2.25, "stable_charges": [0, -1], "transition_levels": [{"charges": "0/-1", "above_valence_band_eV": 1.47, "below_conduction_band_eV": 0.78}], "formation_energy_with_fermi_level_at_valence_band_top_eV": {"0": 0.18, "-1": 1.65}, "formation_energy_with_fermi_level_in_mid_gap_eV": 0.18, "growth_for_these_energies": {"favours_the_defect": "most", "chemical_potentials_from_elements_at_0_K_eV": {"Co": -1.23, "Rh": 0.0}, "in_equilibrium_with": ["solid CuCoO₂ from the Materials Project"]}, "unpaired_electrons": {"0": 0, "-1": 3}}, "structure": {"cell": {"a": 3.085, "c": 17.024}, "sites": [["Cu", "3a", 0, 0, 0], ["Rh", "3b", 0, 0, 0.5], ["O", "6c", 0, 0, 0.1072]], "relaxed_in": "r²SCAN", "starting_structure": "a measured one from the Crystallography Open Database"}, "ground_state": {"method": "r²SCAN", "program": "our DFT code", "energy_above_hull_meV_per_atom": 0, "magnetic_order": "none"}, "notes_on_the_results": {"notes": ["Aligned by the mean electrostatic potential, HSE06's valence-band top lies 0.80 eV below r²SCAN's, and its conduction-band bottom 0.47 eV above r²SCAN's, whose gap is 0.98 eV with the supercell's settings. Unless it is said below, a deep level stays put while those edges move, so its depth changes by that edge's shift.", "At a charge of 0, it has 6 O at 1.95 Å, where Rh had 6 O at 2.05 Å. At a charge of −1, with three unpaired electrons and 90% of the atoms' spin on one Co, it has 6 O at 2.06 Å, where Rh had 6 O at 2.05 Å.", "O₂ is taken as no richer than at 1000 K and 1 bar, and all else is at 0 K. With the Fermi level less than 0.60 eV below the conduction-band bottom its energy is below zero, so it would form until it had pushed the Fermi level back."]}, "run_times": {"this_property": ["Our DFT code, r²SCAN single point (4 atoms, 256 k-points): 4 s on 4 vCPUs (AMD EPYC).", "Our DFT code, HSE06 single point with band energies (4 atoms, 432 k-points, bands at 4 k-points): 44 s on 16 vCPUs (AMD EPYC).", "Our DFT code, r²SCAN single point with band energies (4 atoms, 400 k-points, bands at 4 k-points): 6 s on 4 vCPUs (AMD EPYC).", "Our DFT code, r²SCAN DFPT Γ-point phonons, permittivity and Born charges with their ground state (4 atoms, 500 k-points, further k-points of its own for the field's response): 29 s on 4 vCPUs (Intel Xeon Platinum 8488C).", "pydefect, finite-size charge corrections, 20 runs: 2 to 3 s each on 4 vCPUs (AMD EPYC), summing to 45 s.", "Its runs, timed or not, include those on the perfect crystal, and any on an element, but not those behind its hull of competing phases."]}}